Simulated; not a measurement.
{"formula": "MgZrNiCu", "space_group": "F-43m", "property": "relaxed structure and formation energy", "method": {"name": "r²SCAN", "program": "dft", "known_error": "On alloys and other crystals with few anions or none in our tests, it missed measured formation enthalpies by 0.05 eV per atom and volumes by 1.5% on average. Its competing phases and elements may have used any of our builds. Put on one zero, their energies agreed within 0.13 meV per atom in nine of ten, but about one magnetic run in fifty ended in another state."}, "notes": ["A learned potential took the relaxation's first steps, and DFT finished it. No distortion of lower symmetry was looked for, except any that an order of spins or orbitals brings, so the crystal may be unstable against one.", "The hull is built from a list of measured and predicted phases of these elements, in the same method. Most of those were relaxed by a learned potential and then loosely by DFT, which in a few left the potential's cell as it was.", "In our tests the cohesive energies of 22 transition metals missed by 0.4 eV per atom on average, and a compound carries its elements' errors in proportion.", "The states at the Fermi level are averaged over about 0.1 eV.", "Our list of phases has no other structure of this formula, so none was compared."], "structure": {"cell": {"a": 6.281}, "sites": [["Mg", "4a", 0, 0, 0], ["Zr", "4b", 0.5, 0.5, 0.5], ["Ni", "4c", 0.25, 0.25, 0.25], ["Cu", "4d", 0.75, 0.75, 0.75]], "relaxed_in": "r²SCAN", "before_relaxation": {"source": "a calculated one from the Alexandria database", "space_group": "F-43m", "cell": {"a": 6.332}, "sites": [["Mg", "4a", 0, 0, 0], ["Zr", "4b", 0.5, 0.5, 0.5], ["Ni", "4c", 0.25, 0.25, 0.25], ["Cu", "4d", 0.75, 0.75, 0.75]]}}, "values": {"formation_energy_eV_per_atom": -0.224, "energy_above_hull_meV_per_atom": 59, "cohesive_energy_eV_per_atom": 4.21, "band_gap_eV": 0.0, "states_at_fermi_level_per_eV_per_atom": 0.77, "unenhanced_sommerfeld_coefficient_mJ_per_K2_per_mol_of_atoms": 1.81, "density_g_per_cm3": 6.37, "volume_Å3_per_atom": 15.49, "magnetic_order": "none", "dimensions_of_bonding": 3, "is_polar": false, "nearest_neighbours_Å": {"Mg–Ni": 2.72, "Zr–Cu": 2.72}, "neighbours": {"Mg": "4 Ni at 2.72 Å, 4 Cu at 2.72 Å and 6 Zr at 3.14 Å", "Zr": "4 Cu at 2.72 Å, 4 Ni at 2.72 Å and 6 Mg at 3.14 Å", "Ni": "4 Mg at 2.72 Å, 4 Zr at 2.72 Å and 6 Cu at 3.14 Å", "Cu": "4 Zr at 2.72 Å, 4 Mg at 2.72 Å and 6 Ni at 3.14 Å"}, "lowest_mixture_of_other_formulas": [{"formula": "ZrNi", "space_group": "Cmcm", "share_of_atoms": 0.5, "formation_energy_eV_per_atom": -0.456, "structure_is_from": "the Materials Project"}, {"formula": "MgCu2", "space_group": "Fd-3m", "share_of_atoms": 0.25, "formation_energy_eV_per_atom": -0.126, "structure_is_from": "the Materials Project"}, {"formula": "Mg2Cu", "space_group": "Fddd", "share_of_atoms": 0.25, "formation_energy_eV_per_atom": -0.095, "structure_is_from": "the Materials Project"}], "energy_above_that_mixture_meV_per_atom": 59}, "notes_on_the_results": {"notes": ["The formation energy is relative to hcp Mg, ω-Zr (lower in r²SCAN than its usual form), ferromagnetic fcc Ni and fcc Cu.", "No lower state came from starting with parallel or opposed spins."]}, "run_times": {"relaxation_and_ground_state": ["The learned potential PET-OMat, first guess at the structure, which DFT may not use (4 atoms): 7 s on 4 vCPUs (Intel Xeon).", "r²SCAN single point, 11 runs: from 5 s (4 atoms, 8×8×8 k-mesh, light settings) to 24 s (8 atoms, 256 k-points, spin-polarised, light settings) on 4 vCPUs (AMD EPYC), summing to 2.3 min.", "r²SCAN relaxation, 2 runs (4 atoms): 10 s (9×9×9 k-mesh, 4 steps) and 13 s (15×15×15 k-mesh, 2 steps) on 4 vCPUs (AMD EPYC).", "r²SCAN single point with band energies (4 atoms, 9×9×9 k-mesh, bands at 132 k-points): 8 s on 4 vCPUs (AMD EPYC).", "Together these used 12 vCPU-minutes."]}}